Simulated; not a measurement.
{"conductor": "RhSi (MnP type)", "space_group": "Pnma (62)", "shape": "a free-standing (001) film with both faces ending in Si that, as cut, lies 0.93 Å above the next layer, of Rh", "atoms_in_the_bare_cut's_repeat": "Rh4Si4", "nominal_thickness_nm_at_r²SCAN's_lattice": 0.64, "series": ["The (001) films of RhSi (MnP type) with both faces ending in Si that, as cut, lies 0.93 Å above the next layer, of Rh", "Conductors' bare films of about 0.7 nm in thickness"], "about": "The ballistic conductance counts the channels that are open along the current, with the atoms at rest. It's the most that this perfect periodic structure could pass, with ideal contacts, and isn't a resistivity: a real line conducts far less once it's longer than a mean free path, and roughness can scatter its surface's states most.", "method": "Plane-wave PAW DFT in VASP, in r²SCAN, PBEsol, RPBE and PBEsol+SOC, at 450 eV, with the datasets Si and Rh_pv, about 15 Å of vacuum and no dipole correction. The structure is r²SCAN's, and in PBEsol and RPBE it's scaled evenly to that method's own bulk volume, without being relaxed again. PBEsol+SOC adds spin–orbit coupling to PBEsol's converged potential, without further self-consistency. The self-consistent run, which gives the work function, has a Gaussian smearing of 0.06 eV, and k-points that span 60 Å or more. In its fixed potential we took the bands and their slopes at 432 k-points in r²SCAN, on a mesh that is 2 times as fine near the Fermi level. Our own script then continued each level linearly across its cell of that mesh, found the chemical potential at 300 K, and averaged the number of open channels over the electrons' energies. The bulk's values are calculated likewise, along the same direction. The nominal thickness is that of a layer that holds the conductor's atoms at the bulk's mean volume for an atom. The excess energy is at 0 K, over as much of the bulk crystal as its atoms make. 1 fΩ m² is 10⁻¹⁵ Ω m², and one quantum is 77.5 µS.", "structure_found_by": "It's a flat cut through the crystal. It keeps r²SCAN's bulk lattice along its plane, in the shortest repeat. PBEsol relaxed all its atoms, both as cut and from a shaken start with no symmetry. The shaken one ended no lower, to within 5 meV, so r²SCAN then relaxed the other. Longer repeats and other packings weren't searched, so it needn't be the lowest form, and a real film might reconstruct or break up. r²SCAN's relaxation has 0.1 eV of smearing, and k-points that span 40 Å or more. With those it also tried a start with parallel moments and one with mixed signs. No moment of 0.1 μB stayed that lowers the cell by 3 meV, so the final runs start with no spin.", "tests": "Our sums gave free electrons' exact conductance within 1% in one, two and three dimensions, but they can miscount at a node or a small gap, usually upwards, unless the mesh there is very fine. Several metals' bulk conductances are within about 1% of those that a second code, our DFT code, gave by another method, and CoSi's and CuAl2's within 3%. A finer mesh moved most tested bulks' by at most about 1%. In seven films, of Cu, Ru, Mo, NiAl, MoP, CoSi and NbAs, a cutoff of 600 eV, 5 Å more vacuum, denser k-points or a finer mesh for the bands moved r²SCAN's conductance by at most 1.1%, its excess energy by 0.4% and its work function by 0.03 eV (0.7%). ", "lab_check": "The conductance hasn't been checked against measurements. The work functions missed our check, on 24 clean faces of ten elements, in films of 1.5 nm or more, against Derry, Kern and Worth's recommended values (as arXiv:1902.07811 quotes them). On average r²SCAN's were 0.28 eV (5.9%) off, PBEsol's 0.20 eV (4.2%) and RPBE's 0.41 eV (8.7%), mostly too low, where our mark was 5%. Their changes between faces were 38 to 43% off, against a mark of 35%, though about 89% had the right sign.", "results": {"r²SCAN": {"ballistic_conductance_along": {"[010]": {"in_quanta_of_2e2_over_h_per_nm_of_width": 4.25, "per_area_of_the_cross_section_per_fOhm_m2": 0.517, "the_bulk's_per_fOhm_m2": 0.377, "over_the_bulk's": 1.37, "quanta_with_the_chemical_potential_shifted_by_eV": {"-0.2": 6.29, "-0.1": 5.91, "+0.1": 3.79, "+0.2": 4.91}, "conductivity_over_the_bulk's_if_all_states_had_one_lifetime": 1.44}, "[100]": {"in_quanta_of_2e2_over_h_per_nm_of_width": 2.65, "per_area_of_the_cross_section_per_fOhm_m2": 0.322, "the_bulk's_per_fOhm_m2": 0.117, "over_the_bulk's": 2.75, "quanta_with_the_chemical_potential_shifted_by_eV": {"-0.2": 2.26, "-0.1": 2.94, "+0.1": 1.98, "+0.2": 1.75}, "conductivity_over_the_bulk's_if_all_states_had_one_lifetime": 4.37}}, "density_of_states_at_the_chemical_potential_per_eV_and_atom_of_the_conductor": 0.504, "the_bulk's_density_of_states": 0.266, "work_function_eV": 4.93, "excess_energy_eV_per_atom": 0.598, "excess_energy_per_nominal_surface_J_m2": 2.23}, "PBEsol": {"lengths_scaled_by": 0.9957, "ballistic_conductance_along": {"[010]": {"in_quanta_of_2e2_over_h_per_nm_of_width": 4.35, "per_area_of_the_cross_section_per_fOhm_m2": 0.53, "the_bulk's_per_fOhm_m2": 0.382, "over_the_bulk's": 1.39, "quanta_with_the_chemical_potential_shifted_by_eV": {"-0.2": 6.32, "-0.1": 6.03, "+0.1": 3.99, "+0.2": 5.52}, "conductivity_over_the_bulk's_if_all_states_had_one_lifetime": 1.47}, "[100]": {"in_quanta_of_2e2_over_h_per_nm_of_width": 2.68, "per_area_of_the_cross_section_per_fOhm_m2": 0.327, "the_bulk's_per_fOhm_m2": 0.119, "over_the_bulk's": 2.74, "quanta_with_the_chemical_potential_shifted_by_eV": {"-0.2": 2.22, "-0.1": 2.93, "+0.1": 2.0, "+0.2": 1.82}, "conductivity_over_the_bulk's_if_all_states_had_one_lifetime": 4.41}}, "density_of_states_at_the_chemical_potential_per_eV_and_atom_of_the_conductor": 0.533, "the_bulk's_density_of_states": 0.284, "work_function_eV": 4.88, "excess_energy_eV_per_atom": 0.627, "excess_energy_per_nominal_surface_J_m2": 2.36}, "RPBE": {"lengths_scaled_by": 1.0105, "ballistic_conductance_along": {"[010]": {"in_quanta_of_2e2_over_h_per_nm_of_width": 4.09, "per_area_of_the_cross_section_per_fOhm_m2": 0.492, "the_bulk's_per_fOhm_m2": 0.365, "over_the_bulk's": 1.35, "quanta_with_the_chemical_potential_shifted_by_eV": {"-0.2": 6.17, "-0.1": 5.31, "+0.1": 4.32, "+0.2": 5.86}, "conductivity_over_the_bulk's_if_all_states_had_one_lifetime": 1.46}, "[100]": {"in_quanta_of_2e2_over_h_per_nm_of_width": 2.66, "per_area_of_the_cross_section_per_fOhm_m2": 0.32, "the_bulk's_per_fOhm_m2": 0.116, "over_the_bulk's": 2.77, "quanta_with_the_chemical_potential_shifted_by_eV": {"-0.2": 2.51, "-0.1": 3.1, "+0.1": 2.01, "+0.2": 1.79}, "conductivity_over_the_bulk's_if_all_states_had_one_lifetime": 4.7}}, "density_of_states_at_the_chemical_potential_per_eV_and_atom_of_the_conductor": 0.494, "the_bulk's_density_of_states": 0.3, "work_function_eV": 4.74, "excess_energy_eV_per_atom": 0.504, "excess_energy_per_nominal_surface_J_m2": 1.85}, "PBEsol+SOC": {"lengths_scaled_by": 0.9957, "ballistic_conductance_along": {"[010]": {"in_quanta_of_2e2_over_h_per_nm_of_width": 4.31, "per_area_of_the_cross_section_per_fOhm_m2": 0.526, "the_bulk's_per_fOhm_m2": 0.375, "over_the_bulk's": 1.4, "quanta_with_the_chemical_potential_shifted_by_eV": {"-0.2": 6.2, "-0.1": 6.03, "+0.1": 3.91, "+0.2": 5.18}, "conductivity_over_the_bulk's_if_all_states_had_one_lifetime": 1.5}, "[100]": {"in_quanta_of_2e2_over_h_per_nm_of_width": 2.63, "per_area_of_the_cross_section_per_fOhm_m2": 0.321, "the_bulk's_per_fOhm_m2": 0.118, "over_the_bulk's": 2.72, "quanta_with_the_chemical_potential_shifted_by_eV": {"-0.2": 2.22, "-0.1": 2.86, "+0.1": 1.98, "+0.2": 1.76}, "conductivity_over_the_bulk's_if_all_states_had_one_lifetime": 4.29}}, "density_of_states_at_the_chemical_potential_per_eV_and_atom_of_the_conductor": 0.539, "the_bulk's_density_of_states": 0.286}}, "agreement_on_the_conductance_per_area": {"[010]": {"range_across_methods_as_percent_of_their_mean": 7, "it_is": "above the bulk's in every method"}, "[100]": {"range_across_methods_as_percent_of_their_mean": 2, "it_is": "above the bulk's in every method"}}, "inside_the_film": {"about": "In r²SCAN. The shares of the conductance along [010] weigh each state by its projections on the atoms' spheres, which favour d orbitals.", "layers": 8, "spacings_of_the_top_layers_in_the_bulk_and_here_A": [[0.93, 0.862], [0.606, 0.437], [0.93, 1.049]], "percent_of_the_conductance_by_layer_from_the_top": [["Si", 7.4], ["Rh", 21.0], ["Rh", 17.5], ["Si", 4.1], ["Si", 4.1], ["Rh", 17.5], ["Rh", 21.0], ["Si", 7.4]]}, "structure_in_r²SCAN": {"repeat_A": [[3.0909, 0.0, 0.0], [0.0, 5.5466, 0.0]], "currents'_directions": {"[010]": [1.0, 0.0, 0.0], "[100]": [0.0, -1.0, 0.0]}, "atoms_A": [["Si", 2.318, -1.549, 7.688], ["Rh", 0.773, 0.042, 8.55], ["Rh", 0.773, -2.768, 8.986], ["Si", 2.318, 1.088, 10.035], ["Si", 0.773, -1.088, 10.665], ["Rh", 2.318, -2.778, 11.714], ["Rh", 2.318, -0.042, 12.15], ["Si", 0.773, -3.998, 13.012]]}, "run_times": ["r²SCAN relaxation of a bulk crystal, in VASP, 2 runs (8 atoms): 137 to 360 s each on 16 vCPUs (AMD EPYC).", "r²SCAN bands of a bulk crystal, in VASP (8 atoms): 3,902 s on 32 vCPUs (AMD EPYC).", "PBEsol relaxation of a bulk crystal, in VASP, 2 runs (8 atoms): 53 to 428 s each on 16 vCPUs (AMD EPYC).", "PBEsol bands of a bulk crystal, in VASP (8 atoms): 1,360 s on 32 vCPUs (Intel Xeon).", "RPBE relaxation of a bulk crystal, in VASP, 2 runs (8 atoms): 86 to 319 s each on 16 vCPUs (AMD EPYC).", "RPBE bands of a bulk crystal, in VASP (8 atoms): 1,220 s on 32 vCPUs (AMD EPYC).", "PBEsol bands with spin–orbit coupling of a bulk crystal, in VASP (8 atoms): 7,324 s on 32 vCPUs (Intel Xeon).", "PBEsol relaxation of a film, in VASP, 2 runs (8 atoms): 254 to 346 s each on 16 vCPUs (Intel Xeon).", "r²SCAN relaxation of a film, in VASP (8 atoms): 407 s on 16 vCPUs (AMD EPYC).", "r²SCAN single point of a film, in VASP, 2 runs (8 atoms): 316 to 416 s each on 16 vCPUs (AMD EPYC).", "r²SCAN bands of a film, in VASP (8 atoms): 4,081 s on 16 vCPUs (AMD EPYC).", "r²SCAN single point of a bulk crystal, in VASP (8 atoms): 351 s on 16 vCPUs (Intel Xeon).", "PBEsol bands of a film, in VASP (8 atoms): 853 s on 16 vCPUs (AMD EPYC).", "PBEsol single point of a bulk crystal, in VASP (8 atoms): 251 s on 16 vCPUs (AMD EPYC).", "RPBE bands of a film, in VASP (8 atoms): 302 s on 16 vCPUs (AMD EPYC).", "RPBE single point of a bulk crystal, in VASP (8 atoms): 176 s on 16 vCPUs (AMD EPYC).", "PBEsol bands with spin–orbit coupling of a film, in VASP (8 atoms): 4,159 s on 16 vCPUs (AMD EPYC)."]}